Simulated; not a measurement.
{"formula": "Zr2Ru3Sb2", "space_group": "R3m", "property": "surface energy and band edges", "of": {"face": "(1 0 -1 1)", "terminations": ["Sb, with Ru at 0.49 Å, Zr at 0.96 Å, Ru at 1.45 Å, Sb at 1.95 Å and Ru at 2.43 Å beneath it as cut", "Zr, with Ru at 0.48 Å, Sb at 0.96 Å, Ru at 1.46 Å, Zr at 1.95 Å and Ru at 2.43 Å beneath it as cut"]}, "method": {"name": "r²SCAN on a slab, with HSE06 for the band edges that are marked so", "program": "dft", "known_error": "In our tests on ten faces, ionisation energies were on average 0.4 eV off in HSE06 and 0.8 in r²SCAN, and up to 1.1 and 1.7 too low (MgO), and seven faces' affinities 0.3 and 0.4 eV off on average, and up to 0.9 and 1.2; the surface energy is untested."}, "notes": ["The band edges given are the crystal's own.", "The surface stress is rough: in our test on one face of a metal, it went from 0.8 to 1.9 N/m with the mesh and the thickness.", "The slab's two sides differ, so its energy and stress are their means, and any pair of numbers is in the order of the terminations.", "The slab is bare and stoichiometric. A learned potential (PET-OMat) chose its cut and starting positions, from which r²SCAN relaxed it, with its middle held. A reconstruction may have been missed.", "The values leave out spin–orbit coupling."], "caution": "Some of these results are doubtful; see the notes after them.", "values": {"mean_surface_energy_J_per_m2": 1.95, "ionisation_energy_eV": [4.22, 3.05], "electron_affinity_eV": [3.44, 2.28], "ionisation_energy_hse06_eV": [4.33, 3.1], "electron_affinity_hse06_eV": [3.13, 1.91], "work_function_eV": [4.25, 3.09], "mean_tensile_surface_stress_averaged_over_directions_N_per_m": 1.7, "outer_atoms_move_out_from_slab_middle_A": [{"Sb": -0.02}, {"Zr": -0.1}]}, "structure": {"cell": {"a": 4.504, "c": 21.958}, "sites": [["Zr", "3a", 0, 0, 0], ["Zr", "3a", 0, 0, 0.4922], ["Ru", "3a", 0, 0, 0.1245], ["Ru", "3a", 0, 0, 0.6185], ["Ru", "3a", 0, 0, 0.8729], ["Sb", "3a", 0, 0, 0.2511], ["Sb", "3a", 0, 0, 0.7433]], "relaxed_in": "r²SCAN", "starting_structure": "a calculated one from the Open Quantum Materials Database", "slab": {"atoms": 42, "thickness_A": 23.0, "surface_cell": {"a": 4.5, "b": 7.77, "gamma": 106.9}}}, "ground_state": {"method": "r²SCAN", "program": "dft", "energy_above_hull_meV_per_atom": 0, "magnetic_order": "none"}, "notes_on_the_results": {"notes": ["The slab has no gap, because its faces have states of their own or charge passes between them. Moments or a larger reconstruction could open a gap and lower the energy.", "The band edges in HSE06 rest on its gap for the crystal, of 1.20 eV. In our tests on eight semiconductors of Ru or Ir, HSE06's gaps were 0.3 eV wider than measured on average, and r²SCAN's were the nearer in six.", "HSE06 was run on a mesh that is coarse for a slab with no gap, so its band edges are less sure.", "The cut breaks 14.9 Zr–Sb (3.10 to 3.30 Å), 11.9 Ru–Sb (2.71 to 2.80 Å) and 11.9 Zr–Ru (2.71 to 2.81 Å) bonds per nm², besides 6.0 Ru–Ru (3.12 to 3.16 Å) contacts, for the two new faces together.", "Another cut of this face gives 1.99 J/m², as the mean of its two sides.", "The remaining notes are on the crystal's structure and ground state.", "Without spin–orbit coupling, a narrow gap in r²SCAN of a compound of Sb, Te, Hg or Tl can be too wide as well as too narrow."]}, "run_times": {"this_property": ["The learned potential PET-OMat, first guess at the structure, which DFT may not use (7 atoms): 8 s on 4 vCPUs (AMD EPYC).", "The learned potential PET-OMat, screening and relaxations of candidate slabs, 4 runs (at most 128 atoms): from 47 s (1 face) to 2.2 min (14 faces) on 16 vCPUs, summing to 4.8 min.", "r²SCAN single point, 13 runs: from 16 s (7 atoms, 245 k-points) to 3.2 min (7 atoms, 1,428 k-points) on 4 vCPUs, summing to 15 min.", "r²SCAN single point, 31 runs: from 14 s (28 atoms, 10 k-points, cell with vacuum) to 6.1 min (84 atoms, 42 k-points, cell with vacuum) on 16 vCPUs (AMD EPYC), summing to 63 min.", "r²SCAN relaxation in a fixed cell, 18 runs (cell with vacuum): from 27 s (28 atoms, 15 k-points, 6 steps) to 5.2 min (84 atoms, 20 k-points, 5 steps) on 16 vCPUs (AMD EPYC), summing to 33 min.", "HSE06 single point with band energies (7 atoms, 108 k-points, bands at 4 k-points): 34 s on 16 vCPUs (AMD EPYC).", "r²SCAN single point with band energies, 2 runs (7 atoms, bands at 1 k-point): 6 s (108 k-points) and 8 s (196 k-points) on 4 vCPUs.", "HSE06 single point, 6 runs (cell with vacuum): from 2.0 min (28 atoms, 10 k-points) to 8.1 min (56 atoms, 9 k-points) on 16 vCPUs (AMD EPYC), summing to 24 min.", "Together these used 34 vCPU-hours.", "These runs were for 7 cuts of its faces together."]}}